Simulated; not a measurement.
{"formula": "Fe9O10", "space_group": "P-1", "property": "band gap and magnetic moments under pressure", "method": {"name": "r²SCAN+U (U = 2.5 eV on Fe), from cells of slightly less and more volume with the shape and atoms relaxed, at 0 K", "program": "dft", "known_error": "In our tests of r²SCAN on nine mostly stiff crystals without moments, the gap's dE/d ln V was on average 1.0 eV from the measured one and its dE/dP 7 meV per GPa, though a soft crystal's error per GPa can be many times that, and those tests say nothing of a magnet's slopes."}, "notes": ["The remaining notes are on the crystal's structure and ground state.", "In our tests on oxides, the gap in r²SCAN with a U missed measured ones by 0.5 eV on average, and was about as often too wide as too narrow.", "r²SCAN+U can choose the wrong magnetic order, or give one to a crystal that really has none."], "caution": "Some of these results are doubtful; see the notes after them.", "values": {"gap_slope_with_pressure_meV_per_GPa": -12.3, "gap_slope_with_log_volume_eV": 2.02, "least_direct_gap_slope_with_log_volume_eV": 0.18, "log_moment_slope_with_log_volume": 0.11, "hydrostatic_bulk_modulus_GPa": 164}, "structure": {"cell": {"a": 5.263, "b": 6.1, "c": 6.821, "alpha": 103.55, "beta": 97.33, "gamma": 107.57}, "sites": [["Fe", "1a", 0, 0, 0], ["Fe", "2i", 0.1928, 0.8909, 0.3869], ["Fe", "2i", 0.2004, 0.4022, 0.3845], ["Fe", "2i", 0.3705, 0.7906, 0.8011], ["Fe", "2i", 0.4134, 0.3057, 0.8039], ["O", "2i", 0.1101, 0.9481, 0.7036], ["O", "2i", 0.1197, 0.4406, 0.6797], ["O", "2i", 0.3197, 0.329, 0.1122], ["O", "2i", 0.3304, 0.8656, 0.0975], ["O", "2i", 0.4992, 0.2341, 0.4827]], "relaxed_in": "r²SCAN+U (U = 2.5 eV on Fe)", "starting_structure": "a calculated one from the Materials Project"}, "ground_state": {"method": "r²SCAN+U", "program": "dft", "energy_above_hull_meV_per_atom": 42, "band_gap_eV": 1.17, "magnetic_order": "ferrimagnetic"}, "notes_on_the_results": {"notes": ["With 2% less and more volume (steps of 0.02 in ln V), and the shape and atoms relaxed, in the same magnetic order, the pressure changes by +3.42 and −3.13 GPa, which is a bulk modulus of 164 GPa. Each 1% of volume changes a by 0.41%, b by 0.29% and c by 0.33%, and the angles too.", "The r²SCAN+U gap changes by −39 meV when squeezed and by +42 meV when stretched, so dE/d ln V is 2.02 eV and dE/dP is −12.3 meV per GPa.", "The least direct gap changes by −4 meV when squeezed and by +3 meV when stretched, so its dE/d ln V is 0.18 eV and its dE/dP is −1.1 meV per GPa.", "The integral of the spin density's size, which is 1.88 μB per atom, changes by −0.22% when squeezed and by +0.21% when stretched, so d ln m/d ln V is 0.11. The net moment doesn't change.", "A slope of under 1 eV in the volume is within the method's error, so even its sign is unsure.", "The remaining notes are on the crystal's structure and ground state.", "The lowest calculated mixture of competing phases rests on the fitted energy of Fe, with which that metal's compounds are usually off by 0.1 eV for each of its atoms, and seldom by over 0.3. Alloys and other metal-rich compounds of Fe are left out in r²SCAN+U, and one of them might lower the mixture."]}, "run_times": {"this_property": ["r²SCAN+U relaxation in a fixed cell, 9 runs (19 atoms, 210 k-points, spin-polarised): from 75 s (2 steps) to 3.3 min (6 steps) on 16 vCPUs (AMD EPYC), summing to 23 min.", "r²SCAN+U single point with band energies, 3 runs (19 atoms, 210 k-points, bands at 110 k-points, spin-polarised): 41 to 57 s each on 16 vCPUs (AMD EPYC), summing to 2.5 min.", "Together these used 6.9 vCPU-hours."]}}